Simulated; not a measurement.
{"formula": "FeV6Sb3O24", "space_group": "R3", "property": "refractive index and optical absorption", "method": {"name": "r²SCAN+U by independent particles, moved to HSE06's gap, without excitons, local fields, phonons or spin–orbit coupling", "program": "dft", "known_error": "We have no test on magnets, and in our tests on 54 other crystals with direct gaps over 1.2 eV, it missed the refractive index measured below the gap by 3% on average."}, "notes": ["In a magnet one shift for all transitions is crude, and those within an ion's own shell, which colour many such crystals, are missing. If p, d or f levels of Sb form a band edge, spin–orbit coupling mixes them, which can brighten a weak or forbidden transition, though not one that parity forbids.", "The onsets share the error of HSE06's gap. In our tests on 44 magnetic insulators of 3d metals, HSE06 missed the measured gap, mostly an edge of absorption, by 0.7 eV on average, and was usually too wide.", "Coordinates of k are in the reciprocal axes of the conventional cell.", "The remaining notes are on the crystal's structure and ground state.", "In our tests on oxides, the gap in r²SCAN with a U missed measured ones by 0.5 eV on average, and was about as often too wide as too narrow.", "r²SCAN+U can choose the wrong magnetic order, or give one to a crystal that really has none."], "caution": "The crystal's structure or ground state is in some doubt; see the notes after the results.", "values": {"refractive_index_at_long_wavelengths": 1.94, "electronic_permittivity": 3.76, "refractive_index_at_589_nm": 2.0, "refractive_index_at_589_nm_by_polarisation": {"across c": 2.01, "along c": 2.0}, "birefringence_at_long_wavelengths": 0.009, "birefringence_at_589_nm": 0.01, "abbe_number": 20, "onset_of_direct_absorption_at_1_per_μm_eV": 3.9, "onset_above_band_gap_eV": 0.18, "onset_of_direct_absorption_at_10_per_μm_eV": 4.4, "direct_absorption_at_589_nm_per_μm": 0, "efficiency_of_an_ideal_solar_cell_0.5_μm_thick_by_direct_absorption_percent": 0.1}, "structure": {"cell": {"a": 8.873, "c": 23.409}, "sites": [["Fe", "3a", 0, 0, -0.0039], ["V", "9b", 0.001, 0.2829, 0.1055], ["V", "9b", 0.0036, 0.718, 0.6042], ["Sb", "3a", 0, 0, 0.2095], ["Sb", "3a", 0, 0, 0.5006], ["Sb", "3a", 0, 0, 0.7141], ["O", "9b", -0.0162, 0.168, 0.7641], ["O", "9b", 0.0112, 0.1876, 0.0464], ["O", "9b", 0.0765, 0.8674, 0.2563], ["O", "9b", 0.0783, 0.8708, 0.5497], ["O", "9b", 0.1473, 0.6544, 0.6129], ["O", "9b", 0.1549, 0.6731, 0.3332], ["O", "9b", 0.2002, 0.4606, 0.8274], ["O", "9b", 0.206, 0.4585, 0.1197]], "relaxed_in": "r²SCAN+U (U = 2.5 eV on Fe and 1 eV on V)", "starting_structure": "a guess, made by putting other elements into another crystal's structure, and relaxing or resizing it with learned potentials"}, "ground_state": {"method": "r²SCAN+U", "program": "dft", "energy_above_hull_meV_per_atom": 0, "magnetic_order": "ferromagnetic", "kind_of_order_is_decided_in_this_method": false}, "notes_on_the_results": {"notes": ["Every transition is moved up by 0.99 eV, which makes the least direct gap 3.83 eV, as in HSE06. The band gap in HSE06 is 3.73 eV, and without phonons nothing is absorbed between the two.", "The transition across r²SCAN+U's least direct gap, at a point near k = (0, 0, 0.75), is weak: its Kane energy 2|p|²/m is 0.06 eV, as a mean over polarisations (0.09 across c and 0.00 along c). That is summed over the 2 transitions within about 0.03 eV of the lowest. The first transition at that point whose mean Kane energy is 1 eV or more lies 1.28 eV higher.", "The polarisations' onsets lie close together: their spread, from where one reaches 1 per μm to where all do, is 0.04 eV.", "Up to 11 eV, the mean ε₂, smoothed, has peaks of 4.1 at 5.4 eV, 5.4 at 7.1 eV and 4.1 at 9.1 eV.", "The remaining notes are on the crystal's structure and ground state.", "The magnetic order is undecided, since the lowest states are too close to rank with confidence. The spins lie 8.9 Å or more apart and hardly couple, so they would be paramagnetic at all but the lowest temperatures.", "The gap depends on the order: in r²SCAN+U and on the same k-points, another state, with opposed spins and no net moment, has a gap that is 0.05 eV wider."]}, "run_times": {"this_property": ["HSE06 single point with band energies (34 atoms, 16 k-points, bands at 4 k-points, spin-polarised): 2.9 min on 16 vCPUs (AMD EPYC).", "r²SCAN+U single point with independent-particle optics, 2 runs (34 atoms, 98 k-points, spin-polarised): 2.6 min (1 k-point for the optics, 91 empty bands) and 19 min (145 empty bands) on 16 vCPUs (AMD EPYC).", "Together these used 6.6 vCPU-hours."]}}